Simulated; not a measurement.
{"formula": "Mg3Ga3Sn", "space_group": "Cmmm", "property": "plasma frequency and Fermi velocity", "method": {"name": "r²SCAN", "program": "The DFT code and BoltzTraP2 26.3.1", "known_error": "In our tests on 28 metals, its plasma frequencies missed the measured ones by 13% in the median and were mostly too high, most of all in the magnets Fe and FeSn, at 1.7 and 2.6 times the measured."}, "notes": ["The sums over the Fermi surface are at 300 K, without spin–orbit coupling. The plasma frequency is Drude's, unscreened. All electrons are taken to have one mean free path λ, which isn't calculated. Correlations that make electrons heavier are left out.", "The remaining notes are on the crystal's structure and ground state.", "r²SCAN puts grey tin, the reference for Sn, about 0.1 eV per atom too far below white tin, the metal (against the real difference in Mehl et al., arXiv:2010.07168). So a metal's formation energy can be about 0.1 eV too high for each Sn atom, as our fit to measured intermetallics also finds, with a wide scatter. That changes its energy above the hull only where elemental Sn is a competing phase."], "caution": "Some of these results are doubtful; see the notes after them.", "structure": {"cell": {"a": 9.513, "b": 9.41, "c": 6.406}, "sites": [["Mg", "4k", 0, 0, 0.2462], ["Mg", "8m", 0.25, 0.25, 0.2343], ["Ga", "4g", 0.347, 0, 0], ["Ga", "4i", 0, 0.257, 0], ["Ga", "4j", 0, 0.2734, 0.5], ["Sn", "4h", 0.2788, 0, 0.5]], "relaxed_in": "r²SCAN", "starting_structure": "a calculated one from the Alexandria database"}, "values": {"plasma_frequency_eV": 5.15, "rms_fermi_velocity_1e5_m_per_s": 8.17, "resistivity_times_mean_free_path_1e-16_ohm_m2": 16.7, "lowest_plasma_frequency_eV": 4.53, "highest_plasma_frequency_eV": 5.74, "resistivity_times_mean_free_path_along_best_axis_1e-16_ohm_m2": 14.4, "resistivity_times_mean_free_path_along_worst_axis_1e-16_ohm_m2": 20.1}, "ground_state": {"method": "r²SCAN", "program": "dft", "energy_above_hull_meV_per_atom": 121, "magnetic_order": "none"}, "notes_on_the_results": {"notes": ["The plasma frequency is 5.74 eV along c, 5.11 along b and 4.53 along a, with a root mean square of 5.15. On their own k-mesh, these sums have 0.31 states per eV and atom at the Fermi level.", "The resistivity times λ is 14.4 × 10⁻¹⁶ Ω m² along c, 16.7 along b and 20.1 along a, with a harmonic mean of 16.7.", "A check of the slopes at some points suggests that the interpolation makes the plasma frequency about 5% too low."]}, "run_times": {"this_property": ["r²SCAN single point with band energies, 25 runs (14 atoms, 144 k-points): from 5 s (bands at 54 k-points) to 2.2 min (bands at 1,853 k-points) on 16 vCPUs, summing to 27 min.", "BoltzTraP2, band interpolation and Boltzmann transport, 5 runs (14 atoms): from 6 s (8 bands, 54 irreducible k-points) to 36 s (9 bands, 2,210 irreducible k-points) on 4 vCPUs (AMD EPYC), summing to 76 s.", "BoltzTraP2, band interpolation and Boltzmann transport, 2 runs (14 atoms, 9 bands): 1.9 min (6,105 irreducible k-points) and 21 min (16,681 irreducible k-points) on 32 vCPUs (Intel Xeon).", "Together these used 19 vCPU-hours."]}}